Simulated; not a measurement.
{"material": "amorphous SiO₂/largely crystalline HfO₂ with an oxide layer of 50% Al and 50% Zr", "family": "dipole layers between amorphous silica and largely crystalline hafnia", "design": {"dopant": "Al", "codopant": "Zr", "share": 50}, "added_cations_1e14_per_cm2": {"Al": 3.63, "Zr": 3.63}, "method": "Learned potentials made this structure. NEP89 quenched the two films, and PET-MAD relaxed them, and then, with every mass set to 25 u, melted the middle of the stack at 5000 K, held it at 3200 K for 4.5 ps, cooled it to 1400 K in 9 ps and then to 100 K, and relaxed it. r²SCAN at 500 eV (PAW, Γ point, dipole correction) then relaxed it for up to 12 steps, towards 0.12 eV/Å. Atoms tagged 0 stayed where the potentials put them, and those tagged 2 moved as one body. The undoped stacks' and crystalline oxides' values were calculated beforehand in the DFT code, with the same PAW files. A threshold shift is the vacuum step of a blank, which is the same stack with a layer of HfO₂, less this stack's.", "check_against_measurements": "This method missed its check: for six elements, differences between mean shifts were 0.32 V off, where 0.25 was allowed and predicting no change gives 0.44. That supports a large change's direction, and not its size. The other quantities are unchecked. Measured with Al alone, in other stacks: +40 mV for each 10¹⁴/cm² (Suarez-Segovia et al., IEEE Electron Device Letters), and +0.12 V for 0.56 nm of its oxide (Zheng et al., IEEE Transactions on Electron Devices, 2022). No measured shift was compared for Zr.", "limits": "There is no silicon channel, gate metal or fixed charge, and the layer was put at the interface by hand. The potentials have no explicit long-range electrostatics. PET-MAD's energies favour large dipoles more than r²SCAN's do, so it probably exaggerates differences between layers. The slab's free faces can set its gap. The melt's height is fixed by an assumed volume for each oxide, which the added thickness mostly repeats.", "note": "This is one small glass. Its step scatters from glass to glass by 0.6 to 1.2 V, depending on the layer, so only the mean of many is a prediction. A state's shares are as the DFT code divides it among the atoms, and another division would give other shares.", "zero_of_the_shifts": "The blank only adds HfO₂ to HfO₂, which should shift nothing, yet its vacuum step lies 0.26 ± 0.05 V from that of the stack with no layer, for an unknown cause. So the zero of these shifts is unsure by about that much, and those from the blank were mostly more negative than the measured ones.", "threshold_shift_of_all_cells_V": {"mean": 0.092, "standard_error": 0.076, "cells": 128, "mean_from_the_stack_with_no_layer": 0.357}, "r2SCAN": {"vacuum_step_hafnia_less_silica_eV": -1.277, "slab_gap_eV": 4.074, "highest_filled_state_shares": {"O": 0.95, "Si": 0.0, "Hf": 0.05, "Al": 0.0, "Zr": 0.0}, "lowest_empty_state_shares": {"O": 0.33, "Si": 0.02, "Hf": 0.05, "Al": 0.0, "Zr": 0.6}, "threshold_shift_V": -0.548, "largest_force_left_eV_per_angstrom": 0.491, "dopants": {"Al": {"effective_coordination_number": 3.86, "oxygen_bond_angstrom": 1.768, "share_of_its_oxygens_on_Si": 0.54, "share_of_its_oxygens_on_Hf": 0.31}, "Zr": {"effective_coordination_number": 4.96, "oxygen_bond_angstrom": 2.06, "share_of_its_oxygens_on_Si": 0.42, "share_of_its_oxygens_on_Hf": 0.53}}, "Si_O_Si_bridges": 41, "oxygens_on_one_Si": 14, "O_O_bonds": 0}, "structure_from_the_learned_potentials": {"cell_angstrom": [10.5, 10.5, 29.0], "elements": "O Si O O O O O O Si Si O O O Si O O O Si O O Si O O O Si Si O Si Si Si Si O O O O O O Si Si O Si O Si O O O O O Si Si O O O Si O O O Si O O Si O Si O O Si Si O O O O O Hf O O O Hf O O O O O O O O O Hf O Hf O O O O O O O Hf O O O O O Hf O Hf O O O Hf O Hf Hf Hf O O O Hf O Hf Hf O O O Hf Hf O Hf O Hf O O Hf O O O Hf O Hf Hf Hf O Hf O O O O O O Al Zr Al O O O Zr Al Zr O Zr O O Al O O O O", "tags": "1100001100011111010100011011000110001000100101011100010010010101011010002121112222112222121221221112211112122222121211112112212221221111121221111111111111111111111111", "positions_angstrom": [[0.746, 6.268, 11.41], [0.67, 1.302, 9.416], [7.84, 9.416, 5.776], [8.157, 5.403, 7.565], [1.144, 0.239, 6.023], [3.814, 4.537, 5.763], [7.572, 9.095, 10.428], [6.487, 0.692, 9.938], [5.002, 1.686, 6.298], [2.759, 5.348, 6.726], [5.724, 2.92, 5.552], [5.823, 1.134, 12.706], [3.547, 0.919, 11.58], [2.266, 10.436, 11.802], [8.644, 6.693, 11.594], [6.031, 7.117, 12.3], [7.448, 3.324, 9.074], [9.828, 5.605, 11.202], [1.737, 1.59, 8.145], [8.499, 1.839, 11.489], [8.158, 5.497, 5.938], [0.932, 2.723, 5.825], [3.029, 6.828, 6.144], [9.437, 5.169, 9.698], [1.2, 10.126, 14.771], [9.995, 9.21, 8.828], [10.001, 8.493, 10.254], [9.872, 2.71, 11.738], [6.322, 9.556, 6.342], [4.019, 7.942, 6.76], [8.679, 4.283, 8.616], [5.507, 5.955, 10.013], [3.585, 6.636, 11.503], [1.177, 5.092, 6.625], [6.14, 9.698, 7.96], [0.122, 8.522, 5.78], [9.554, 4.265, 12.055], [4.744, 5.787, 8.622], [5.435, 4.437, 6.007], [9.903, 0.354, 8.878], [5.005, 7.15, 11.054], [5.652, 0.36, 5.682], [0.051, 3.935, 6.403], [1.852, 7.271, 13.781], [9.838, 3.474, 7.797], [5.216, 2.724, 10.492], [8.956, 8.503, 7.816], [1.284, 0.433, 10.618], [2.628, 7.565, 15.111], [6.18, 2.236, 9.271], [4.578, 7.365, 8.197], [5.369, 8.294, 5.928], [9.338, 4.465, 5.449], [8.751, 8.231, 11.219], [8.583, 6.984, 5.538], [2.973, 9.179, 6.67], [0.148, 2.6, 10.282], [1.333, 9.26, 6.627], [5.412, 1.902, 7.844], [1.811, 0.123, 13.384], [9.041, 8.372, 6.194], [5.133, 8.686, 10.338], [1.845, 1.586, 6.525], [8.824, 9.128, 12.555], [5.596, 4.886, 7.569], [4.671, 2.03, 11.907], [6.234, 9.587, 9.569], [3.397, 1.702, 6.116], [2.378, 8.888, 11.584], [3.217, 5.222, 8.309], [0.969, 8.95, 8.183], [6.674, 5.241, 5.308], [6.528, 7.856, 23.265], [4.121, 6.186, 20.047], [10.484, 6.118, 23.639], [2.233, 6.662, 16.386], [8.543, 9.738, 18.227], [1.322, 2.99, 18.375], [2.426, 9.614, 23.686], [5.231, 9.606, 23.635], [2.745, 4.359, 21.862], [0.025, 4.37, 21.675], [0.169, 9.9, 18.211], [6.654, 2.918, 19.87], [2.427, 6.108, 23.68], [8.001, 0.86, 21.874], [6.527, 0.857, 23.262], [7.673, 9.61, 23.692], [0.186, 4.289, 19.553], [0.032, 0.861, 21.678], [1.268, 5.989, 19.333], [10.477, 2.621, 23.629], [2.75, 0.859, 21.871], [6.612, 5.923, 19.567], [5.282, 7.851, 21.677], [8.003, 7.864, 21.881], [6.309, 0.339, 15.249], [5.872, 4.855, 14.743], [5.167, 2.021, 17.82], [5.274, 4.356, 21.669], [2.421, 2.613, 23.681], [9.328, 6.159, 20.015], [5.487, 1.15, 19.582], [2.155, 8.33, 18.769], [0.58, 1.18, 17.603], [0.033, 7.875, 21.686], [9.378, 4.471, 18.081], [7.997, 4.365, 21.869], [3.865, 6.108, 22.152], [7.668, 2.61, 23.68], [9.115, 6.114, 22.165], [1.277, 4.362, 23.259], [2.88, 6.409, 18.229], [5.28, 0.852, 21.674], [7.769, 9.838, 16.283], [5.23, 6.102, 23.631], [5.564, 7.739, 19.559], [3.405, 3.174, 15.675], [3.521, 9.491, 17.61], [0.231, 7.973, 19.458], [5.226, 2.609, 23.628], [8.694, 3.217, 15.337], [6.532, 9.278, 13.975], [1.283, 7.864, 23.269], [1.278, 0.863, 23.263], [4.592, 9.729, 19.519], [3.866, 9.609, 22.157], [7.673, 6.107, 23.69], [9.11, 2.614, 22.155], [3.897, 4.626, 18.063], [10.483, 9.622, 23.65], [3.861, 2.61, 22.151], [2.609, 0.782, 17.717], [4.502, 7.642, 17.862], [7.19, 8.146, 18.525], [8.211, 6.184, 18.32], [9.558, 7.629, 17.852], [6.523, 4.358, 23.257], [3.369, 2.749, 17.531], [9.119, 9.614, 22.169], [2.751, 7.862, 21.874], [5.275, 4.368, 19.565], [4.028, 2.664, 20.032], [7.007, 4.342, 17.386], [0.572, 1.007, 15.541], [9.109, 1.351, 17.458], [9.234, 9.278, 20.09], [7.75, 7.061, 15.115], [9.564, 1.928, 14.571], [8.523, 8.827, 14.664], [2.054, 7.24, 12.032], [2.339, 9.222, 15.656], [4.25, 3.184, 12.92], [8.302, 0.694, 14.122], [5.956, 6.907, 14.233], [7.099, 3.811, 15.643], [8.078, 2.765, 18.442], [10.454, 9.132, 14.796], [7.548, 0.337, 12.192], [10.475, 2.15, 13.109], [4.911, 10.147, 16.388], [4.708, 3.431, 14.559], [9.376, 2.741, 19.99], [6.049, 2.382, 15.211], [7.272, 0.591, 18.975], [4.237, 7.501, 14.937]]}, "structure_after_r2SCAN": {"cell_angstrom": [10.5, 10.5, 29.0], "elements": "O Si O O O O O O Si Si O O O Si O O O Si O O Si O O O Si Si O Si Si Si Si O O O O O O Si Si O Si O Si O O O O O Si Si O O O Si O O O Si O O Si O Si O O Si Si O O O O O Hf O O O Hf O O O O O O O O O Hf O Hf O O O O O O O Hf O O O O O Hf O Hf O O O Hf O Hf Hf Hf O O O Hf O Hf Hf O O O Hf Hf O Hf O Hf O O Hf O O O Hf O Hf Hf Hf O Hf O O O O O O Al Zr Al O O O Zr Al Zr O Zr O O Al O O O O", "tags": "1100001100011111010100011011000110001000100101011100010010010101011010002121112222112222121221221112211112122222121211112112212221221111121221111111111111111111111111", "positions_angstrom": [[0.776, 6.346, 11.37], [0.657, 1.333, 9.369], [7.84, 9.416, 5.776], [8.157, 5.403, 7.565], [1.144, 0.239, 6.023], [3.814, 4.537, 5.763], [7.588, 9.137, 10.432], [6.48, 0.703, 9.933], [5.002, 1.686, 6.298], [2.759, 5.348, 6.726], [5.724, 2.92, 5.552], [5.858, 1.221, 12.718], [3.655, 0.951, 11.448], [2.332, 10.534, 11.705], [8.669, 6.737, 11.6], [6.073, 7.276, 12.31], [7.448, 3.324, 9.074], [9.858, 5.675, 11.156], [1.737, 1.59, 8.145], [8.509, 1.914, 11.325], [8.158, 5.497, 5.938], [0.932, 2.723, 5.825], [3.029, 6.828, 6.144], [9.434, 5.234, 9.657], [1.209, 10.543, 14.66], [9.995, 9.21, 8.828], [10.0, 8.548, 10.28], [9.884, 2.782, 11.573], [6.322, 9.556, 6.342], [4.019, 7.942, 6.76], [8.679, 4.283, 8.616], [5.456, 5.968, 10.046], [3.607, 6.71, 11.641], [1.177, 5.092, 6.625], [6.14, 9.698, 7.96], [0.122, 8.522, 5.78], [9.58, 4.317, 11.968], [4.744, 5.787, 8.622], [5.435, 4.437, 6.007], [9.903, 0.354, 8.878], [5.01, 7.185, 11.094], [5.652, 0.36, 5.682], [0.051, 3.935, 6.403], [1.724, 7.636, 13.714], [9.838, 3.474, 7.797], [5.273, 2.784, 10.47], [8.956, 8.503, 7.816], [1.288, 0.541, 10.596], [2.536, 7.998, 15.014], [6.192, 2.246, 9.252], [4.578, 7.365, 8.197], [5.369, 8.294, 5.928], [9.338, 4.465, 5.449], [8.76, 8.285, 11.268], [8.583, 6.984, 5.538], [2.973, 9.179, 6.67], [0.147, 2.685, 10.131], [1.333, 9.26, 6.627], [5.412, 1.902, 7.844], [1.913, 0.329, 13.262], [9.041, 8.372, 6.194], [5.14, 8.693, 10.321], [1.845, 1.586, 6.525], [8.806, 9.192, 12.594], [5.596, 4.886, 7.569], [4.701, 2.102, 11.864], [6.238, 9.592, 9.564], [3.397, 1.702, 6.116], [2.424, 8.988, 11.46], [3.217, 5.222, 8.309], [0.969, 8.95, 8.183], [6.674, 5.241, 5.308], [6.564, 8.772, 23.045], [4.188, 7.07, 19.86], [10.52, 7.034, 23.418], [2.112, 7.158, 16.311], [8.582, 10.67, 18.05], [1.288, 3.867, 18.12], [2.462, 10.53, 23.466], [5.267, 10.521, 23.415], [2.781, 5.275, 21.642], [0.062, 5.286, 21.455], [0.197, 10.826, 18.11], [6.631, 3.803, 19.584], [2.463, 7.024, 23.46], [8.037, 1.776, 21.654], [6.563, 1.773, 23.042], [7.709, 10.526, 23.471], [0.12, 5.242, 19.29], [0.068, 1.777, 21.458], [1.339, 6.858, 19.252], [10.513, 3.537, 23.409], [2.787, 1.775, 21.65], [6.6, 6.747, 18.966], [5.318, 8.767, 21.457], [8.04, 8.78, 21.661], [6.23, 0.802, 14.907], [5.944, 5.277, 14.416], [4.988, 2.504, 17.567], [5.31, 5.272, 21.449], [2.457, 3.529, 23.46], [9.349, 7.099, 19.707], [5.513, 2.013, 19.376], [2.14, 9.16, 18.488], [0.583, 2.032, 17.352], [0.07, 8.791, 21.466], [9.334, 5.404, 17.787], [8.034, 5.281, 21.648], [3.901, 7.024, 21.932], [7.704, 3.526, 23.46], [9.152, 7.03, 21.945], [1.313, 5.278, 23.038], [2.907, 7.228, 18.096], [5.316, 1.768, 21.454], [7.694, 10.514, 16.149], [5.266, 7.017, 23.41], [5.61, 8.612, 19.318], [3.441, 3.947, 15.508], [3.525, 10.345, 17.444], [0.213, 8.827, 19.251], [5.262, 3.525, 23.407], [8.751, 3.622, 14.822], [6.619, 9.433, 13.955], [1.319, 8.78, 23.048], [1.314, 1.779, 23.043], [4.608, 10.571, 19.322], [3.903, 10.525, 21.937], [7.709, 7.023, 23.469], [9.147, 3.53, 21.935], [3.964, 5.449, 17.87], [10.519, 10.538, 23.429], [3.897, 3.526, 21.931], [2.544, 1.595, 17.37], [4.502, 8.482, 17.656], [7.24, 9.091, 18.391], [8.218, 7.137, 17.775], [9.583, 8.602, 17.536], [6.559, 5.274, 23.037], [3.344, 3.574, 17.37], [9.156, 10.53, 21.949], [2.788, 8.778, 21.653], [5.279, 5.265, 19.394], [4.051, 3.538, 19.79], [7.058, 4.747, 16.92], [0.579, 1.464, 15.333], [9.102, 2.163, 17.16], [9.245, 10.154, 19.891], [7.679, 7.502, 15.604], [9.588, 2.212, 14.32], [8.536, 9.225, 14.825], [2.046, 7.381, 12.003], [2.327, 9.659, 15.554], [4.213, 3.267, 12.822], [8.342, 0.933, 13.925], [5.953, 7.371, 14.271], [7.192, 4.206, 15.244], [8.094, 3.583, 18.203], [10.441, 9.581, 14.725], [7.603, 0.404, 12.07], [10.554, 2.186, 12.881], [4.761, 10.721, 15.953], [4.723, 3.892, 14.347], [9.4, 3.678, 19.775], [6.061, 2.822, 14.957], [7.327, 1.519, 18.796], [4.14, 7.814, 14.767]]}, "run_times": ["melt and quench of 2 cells with the learned potential PET-MAD, 64 runs (166 atoms): 2,160 to 4,729 s each on 4 vCPUs (Intel Xeon).", "r²SCAN relaxation, 128 runs (166 atoms): 83 to 837 s each on 16 vCPUs (AMD EPYC, Intel Xeon).", "HSE06 single point, 4 runs (166 atoms): 379 to 714 s each on 16 vCPUs (AMD EPYC, Intel Xeon)."]}